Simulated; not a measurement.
{"formula": "RbGdCuSe3", "space_group": "Cmcm", "property": "electric field gradients and quadrupole couplings", "method": {"name": "r²SCAN+rVV10", "program": "dft", "known_error": "In our tests on 74 crystals, none a known magnet or with a U, 83 quadrupole couplings lay typically 10% from the measured ones, but small ones can be far off, and in four salts with nearly degenerate d orbitals Fe's Mössbauer splittings were mostly 1.6 to 3 times too large."}, "notes": ["The gradients are for atoms at rest. Vzz is the tensor's principal value of largest size. A coupling is the size of eQVzz/h, for the isotope's tabulated quadrupole moment Q (Stone, IAEA, INDC(NDS)-0833, 2021). A site's number counts its element's sites in the structure's order.", "Spin–orbit coupling is left out, which can move the gradients at and beside Gd. In our tests it moved some heavy elements' by next to nothing, and Bi's in Bi₂Se₃ by over half.", "The gradient at Gd is less sure than the known error says: in our tests on three metals, Gd's was 0.4 to 1.6 times the measured one.", "The gradients are those of the magnetic state, whose order, uneven filling of the orbitals or slight distortion can give a site a gradient or an asymmetry that the structure's symmetry forbids. Where it makes a site's atoms differ, the largest is given. An NQR line leaves out the hyperfine field of that order, which would split it."], "caution": "Some of these results are doubtful; see the notes after them.", "structure": {"cell": {"a": 4.089, "b": 14.672, "c": 10.942}, "sites": [["Rb", "4c", 0, 0.2596, 0.25], ["Gd", "4a", 0, 0, 0], ["Cu", "4c", 0, 0.542, 0.25], ["Se", "4c", 0, 0.9482, 0.25], ["Se", "8f", 0, 0.3715, 0.5626]], "relaxed_in": "r²SCAN+rVV10", "starting_structure": "a calculated one from the Alexandria database"}, "values": {"sites": {"Rb": {"Vzz_1e21_V_per_m2": 1.71, "asymmetry": 0.35, "isotope": "87Rb", "quadrupole_coupling_size_MHz": 5.51, "highest_NQR_line_MHz": 2.81}, "Gd": {"Vzz_1e21_V_per_m2": 4.73, "asymmetry": 0.09, "isotope": "155Gd", "quadrupole_coupling_size_MHz": 145, "highest_NQR_line_MHz": 72.7}, "Cu": {"Vzz_1e21_V_per_m2": 3.44, "asymmetry": 0.38, "Vzz_axis": "along a", "isotope": "63Cu", "quadrupole_coupling_size_MHz": 18.3, "highest_NQR_line_MHz": 9.36}, "Se1": {"Vzz_1e21_V_per_m2": -13.0, "asymmetry": 0.51}, "Se2": {"Vzz_1e21_V_per_m2": 12.4, "asymmetry": 0.19}}}, "ground_state": {"method": "r²SCAN+rVV10", "program": "dft", "energy_above_hull_meV_per_atom": 48, "magnetic_order": "antiferromagnetic"}, "notes_on_the_results": {"notes": ["By Löwdin's projections, Cu's d orbitals hold 9.64 electrons, and dxy + dx²−y² − (dxz + dyz)/2 − dz² is +0.05, with z along the axis of Vzz. These counts move charge from anions to cations, so they compare only between sites with like neighbours, and to about 0.03 electron. A positive imbalance makes Vzz more positive, but uneven p orbitals, which aren't counted, often outweigh it.", "At Rb, Gd, Se1 and Se2, a coarser mesh of k-points may change the gradient by up to a quarter, or by 0.04 × 10²¹ V/m² where it is small.", "The remaining notes are on the crystal's structure and ground state.", "r²SCAN+rVV10 can choose the wrong magnetic order in a metal."]}, "run_times": {"this_property": ["r²SCAN+rVV10 single point with electric field gradients, 2 runs (24 atoms, spin-polarised): 2.5 min (144 k-points) and 2.6 min (264 k-points) on 16 vCPUs (Intel Xeon).", "r²SCAN+rVV10 single point (24 atoms, 144 k-points, spin-polarised): 5.2 min on 16 vCPUs (Intel Xeon).", "Together these used 2.8 vCPU-hours."]}}